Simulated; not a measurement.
{"formula": "Mg2Cu3Si", "space_group": "P6_3/mmc", "property": "Seebeck coefficient against doping and temperature", "of": {"carriers": "electrons"}, "method": {"name": "Boltzmann equation at a constant relaxation time, on HSE06's bands with spin–orbit coupling, as our own script fitted them to its levels and r²SCAN's", "program": "The DFT code and BoltzTraP2 26.3.1", "known_error": "In our tests on five undoped semimetals at 300 K, it had the wrong sign in two, and missed the measured coefficients by 8 to 79 μV/K, while it gave another, Fe₂VAl, a false gap of about 1 eV. In later tests with the DFT code on ScAs and WSi₂, whose bands overlap by over 1 eV, it had the right signs, and missed their small coefficients by up to 7 μV/K. Our only test on a doped crystal whose bands overlap by over 0.1 eV in r²SCAN was Cu₃SbSe₄, which is really a semiconductor, and there it missed measured coefficients by up to 370 μV/K."}, "notes": ["Each mass is that of one parabolic band with as many electrons and the same conductivity or Seebeck coefficient. Those are of the electrons alone, and count the undoped crystal's own among them.", "The values without an axis are for grains of all orientations side by side.", "While one sign of carrier conducts, the coefficient depends on how the relaxation time changes with energy, and not on its length. The second set of values has scattering in proportion to the density of states, which in doped crystals missed measurements by more, nearly always falling short, and sometimes had the wrong sign. Among undoped semimetals it had the measured sign in CoSi, NbP, NbAs, TaAs and ScAs, but on r²SCAN's bands not in Fe₂VAl.", "Doping only moves the Fermi level in the static crystal's bands, which is crude at 10²¹ per cm³. Phonon drag and polarons are left out, and whether the crystal can be so doped or so heated isn't calculated."], "caution": "Some of these results are doubtful; see the notes after them.", "values": {"seebeck_coefficient_microvolt_per_K": null}, "structure": {"cell": {"a": 4.977, "c": 7.821}, "sites": [["Mg", "4f", "1/3", "2/3", 0.0607], ["Cu", "6h", 0.8316, 0.6632, 0.25], ["Si", "2a", 0, 0, 0]], "relaxed_in": "r²SCAN", "starting_structure": "a calculated one from the Materials Project"}, "ground_state": {"method": "r²SCAN", "program": "dft", "energy_above_hull_meV_per_atom": 0, "magnetic_order": "none"}, "notes_on_the_results": {"notes": ["The fit to HSE06's levels misses by more than our check allows. The interpolation misses further points by about 19 meV and puts a band edge 90 meV beyond every calculated level, which is more than our check allows. So the figures are only a guide, and aren't counted as this crystal's values.", "The bands are r²SCAN's, corrected by a fit to HSE06's own levels at 62 k-points. Near the edges the fit misses a point that is left out of it by about 36 meV, on average.", "The bands have an overlap of 2.17 eV, against an overlap of 2.04 eV in r²SCAN with spin–orbit coupling. A narrow gap or an overlap can change much with the method, and these results with it.", "Within 0.3 eV of their bottom, the conduction bands have minima at Γ (one valley) and at L (3 valleys, 0.08 eV higher). Valleys with a barrier of under 15 meV between them count as one.", "BoltzTraP2 interpolated the bands from 686 k-points that symmetry leaves distinct, and misses further points in and around the overlap by about 19 meV.", "If the real crystal has a gap, even HSE06 may leave it too narrow or closed, since the structure was relaxed without one, which can move the bonds that set it.", "The undoped crystal's own electrons and holes change the coefficient by 10 μV/K or more up to 10²¹ per cm³ at 300 K, up to 10²¹ at 600 K and up to 10²¹ at 900 K, and the second set's often at heavier doping and lower temperature too. Those values, of which some even have their sign reversed, hang on the overlap, and on giving electrons and holes the same relaxation time.", "The undoped values hang on the overlap, and the coefficient above all on the assumption that electrons and holes have the same relaxation time.", "No doping that was calculated gives the coefficient the carriers' own sign, so they have no power factor."]}, "run_times": {"this_property": ["r²SCAN+SOC single point with band energies, 12 runs (12 atoms, 486 k-points): from 15 s (bands at 8 k-points) to 43 s (bands at 83 k-points) on 16 vCPUs, summing to 6.8 min.", "Gaussian-process model of a hybrid's correction to the bands, 5 runs: 2 s each on 4 vCPUs (AMD EPYC), summing to 10 s.", "HSE06+SOC single point with band energies, 9 runs (12 atoms, 48 k-points, bands at 6 k-points, light settings): 3.0 to 4.1 min each on 32 vCPUs (AMD EPYC), summing to 31 min.", "BoltzTraP2, band interpolation and Boltzmann transport (12 atoms, 16 bands, 686 irreducible k-points): 29 s on 4 vCPUs (AMD EPYC).", "BoltzTraP2, band interpolation and search for valleys (12 atoms, 16 bands, 686 irreducible k-points): 20 s on 4 vCPUs (AMD EPYC).", "Together these used 18 vCPU-hours."]}}